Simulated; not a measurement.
{"formula": "SrAg3Ti4O12", "space_group": "Im-3", "property": "band gap and magnetic moments under pressure", "method": {"name": "r²SCAN, from cells of slightly less and more volume with the shape and atoms relaxed, at 0 K", "program": "dft", "known_error": "In our tests of r²SCAN on nine mostly stiff crystals without moments, the gap's dE/d ln V was on average 1.0 eV from the measured one and its dE/dP 7 meV per GPa, though a soft crystal's error per GPa can be many times that, and those tests say nothing of a magnet's slopes."}, "notes": ["The remaining notes are on the crystal's structure and ground state.", "r²SCAN can choose the wrong magnetic order, or give one to a crystal that really has none."], "caution": "Some of these results are doubtful; see the notes after them.", "values": {"gap_slope_with_pressure_meV_per_GPa": -0.7, "gap_slope_with_log_volume_eV": 0.15, "least_direct_gap_slope_with_log_volume_eV": 0.31, "log_moment_slope_with_log_volume": 0.34, "hydrostatic_bulk_modulus_GPa": 208}, "structure": {"cell": {"a": 7.615}, "sites": [["Ag", "6b", 0, 0.5, 0.5], ["Sr", "2a", 0, 0, 0], ["Ti", "8c", 0.25, 0.25, 0.25], ["O", "24g", 0, 0.1943, 0.2906]], "relaxed_in": "r²SCAN", "starting_structure": "a calculated one from the Open Quantum Materials Database"}, "ground_state": {"method": "r²SCAN", "program": "dft", "energy_above_hull_meV_per_atom": 26, "band_gap_eV": 0.42, "magnetic_order": "antiferromagnetic"}, "notes_on_the_results": {"notes": ["With 2% less and more volume (steps of 0.02 in ln V), and the shape and atoms relaxed, in the same magnetic order, the pressure changes by +4.35 and −3.97 GPa, which is a bulk modulus of 208 GPa.", "The r²SCAN gap changes by −4 meV when squeezed and by +2 meV when stretched, so dE/d ln V is 0.15 eV and dE/dP is −0.7 meV per GPa.", "The least direct gap changes by −7 meV when squeezed and by +5 meV when stretched, so its dE/d ln V is 0.31 eV and its dE/dP is −1.5 meV per GPa.", "The integral of the spin density's size, which is 0.15 μB per atom, changes by −0.69% when squeezed and by +0.69% when stretched, so d ln m/d ln V is 0.34.", "A slope of under 1 eV in the volume is within the method's error, so even its sign is unsure.", "The remaining notes are on the crystal's structure and ground state.", "Without a U, the gap in r²SCAN of a compound with moments on an open d shell can be several times too narrow."]}, "run_times": {"this_property": ["r²SCAN relaxation in a fixed cell, 3 runs (40 atoms, 5×5×5 k-mesh, spin-polarised, 3 steps): 28 to 49 s each on 16 vCPUs, summing to 2.0 min.", "r²SCAN single point with band energies, 3 runs (40 atoms, 5×5×5 k-mesh, bands at 20 k-points, spin-polarised): 33 to 35 s each on 16 vCPUs (Intel Xeon), summing to 1.7 min.", "Together these used 59 vCPU-minutes."]}}